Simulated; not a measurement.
{"reaction": "Se(NMe2)2 + H2O → Se(NMe2)(OH) + HNMe2", "what": "Exchange of NMe2 in bis(dimethylamido)selenium with H2O, in the gas", "ligands": {"NMe2": "dimethylamido", "OH": "hydroxo"}, "about": "Each species is calculated as one uncharged molecule in vacuum, in its lowest form found, whatever its form in a real solid, liquid or vapour. Molecules are chosen to fill series, and some have never been made.", "series": ["Exchange of NMe2 in M(NMe2)2 with H2O, in the gas", "Exchange of X in SeX2 with H2O, in the gas"], "method": {"program": "The DFT code, in Gaussian basis sets, with all electrons and scalar relativity (X2C).", "structures": "Shapes, conformers and spins were searched with the learned potential OrbMol-v2. The lowest few of each spin were then relaxed in PBE0-D3(BJ), which also gave the harmonic vibrations. That used x2c-TZVPPall on C and H, and the energies' basis on other atoms.", "energies": "Single points on those structures, each with a search for lower electronic states, in x2c-TZVPPall (quadruple zeta from K on) with added diffuse functions, and with no counterpoise correction. Open shells are unrestricted, and so is a singlet where that lowers it. Each species has the spin that is lowest in ωB97M-V, which is the main method. ωB97M(2) is a double hybrid.", "CCSD(T)": "On restricted Hartree–Fock orbitals, in x2c-TZVPPall, plus MP2's change on going to x2c-QZVPPall with added diffuse functions. Hf to Hg instead have cc-pwCVTZ-PP and cc-pwCVQZ-PP, with core potentials. The valence is correlated, with any shells just under it, and the rest is frozen. It isn't extrapolated to a complete basis.", "thermal_terms": "An ideal gas at 1 bar, of rigid rotors with PBE0-D3(BJ)'s unscaled harmonic vibrations. The entropy of modes under about 100 cm⁻¹ is damped by Grimme's formula. Only one conformer counts, so entropies and free energies of floppy molecules are rough. All the methods share these terms, and the spin–orbit shift.", "charges_and_bond_orders": "Intrinsic charges and spin populations come from the DFT code's own form of intrinsic atomic orbitals, and bond orders are Wiberg–Mayer indices in similar orbitals.", "spin_orbit_coupling": "Only degenerate radicals' first-order lowering is counted, from their PBE0 orbitals, or for a free atom from the DFT code's built-in PBE atom."}, "check_against_measurements": "This reaction counts as unchecked, as the check had too few cases like it. On 30 measured exchange enthalpies (nearly all the mean, per ligand, of replacing all of a centre's halides, methyls or hydrides with HF or water), ωB97M-V is off by a mean of 5 kJ/mol (11%), and passes the marks that were set beforehand.", "check_of_the_search": "Of 139 random reactions that were searched again, with 2.5 times the effort and other random starts, 0 of 263 species and 2 of 32 saddles came out over 4 kJ/mol lower. The largest fall in a barrier was 41 kJ/mol (13%). The reaction enthalpies moved by a mean of 0.1 kJ/mol (0.04%). That leaves out 1 whose repeat hadn't ended.", "products_less_reactants": {"enthalpy_at_298_K_kJ_per_mol": {"ωB97M-V": 24.6, "PBE0-D3(BJ)": 27.6, "r²SCAN-D4": 22.7, "ωB97M(2)": 27.3, "CCSD(T)": 32.4}, "agreement": "The 5 values agree on its sign. They span 10 kJ/mol, or 40% of ωB97M-V's.", "its_parts_kJ_per_mol": {"ωB97M-V electronic energy": 20.6, "spin–orbit shift": 0.0, "PBE0-D3(BJ) zero-point energy": 8.0, "heating to 298 K": -4.0}, "PBE0-D3(BJ)_entropy_at_298_K_J_per_mol_K": 36, "ωB97M-V_Gibbs_energy_at_1_bar_kJ_per_mol": {"298 K": 14, "500 K": 6, "700 K": -1}, "D3(BJ)_dispersion's_part_of_PBE0's_value_kJ_per_mol": 9.9}, "barrier": {"path": "One step, in the reactant's spin, in which one molecule of the co-reactant binds to the centre, and passes a hydrogen to the leaving ligand's donor atom. No other mechanism was searched, and one may be faster. Any complex of the two reactants isn't calculated here. Where a Lewis acid meets a base such as NH3 or H2O, the barrier from their complex can be higher by 100 kJ/mol or more.", "search": "It's the lowest found in 24 tries with the learned potential OrbMol-v2, refined in ωB97M-V. It was followed downhill to both sides in ωB97M-V too. ", "check_against_measurements": "This kind of step is unchecked, as the check had no such case. A check on 9 measured activation energies (of β-hydride elimination from alkyls of B, Al and Ga, and of the decay of SiH4, Si2H6 and GeH4) missed its marks, as only 5 gave a saddle in PBE0. With ωB97M-V added for such saddles, 9 of the same cases give one, and ωB97M-V is off by a mean of 10 kJ/mol (6.3%), and most on Si2H6, whose saddle lies under its products. Its changes between like molecules are 83% off, and too few are clear for a verdict.", "notes": ["PBE0-D3(BJ) gave no saddle here that could be followed down to both sides, so for this barrier the structures and vibrations of the saddle and the reactants are ωB97M-V's."], "from_the_separate_reactants_to_the_saddle_without_tunnelling": {"enthalpy_at_298_K_kJ_per_mol": {"ωB97M-V": 154.4, "PBE0-D3(BJ)": 133.1, "r²SCAN-D4": 109.1, "ωB97M(2)": 145.4, "CCSD(T)": 148.1}, "agreement": "The 5 values agree on its sign. They span 45 kJ/mol, or 29% of ωB97M-V's.", "its_parts_kJ_per_mol": {"ωB97M-V electronic energy": 149.8, "spin–orbit shift": 0.0, "ωB97M-V zero-point energy": 8.9, "heating to 298 K": -4.2}, "ωB97M-V_entropy_at_298_K_J_per_mol_K": -135, "ωB97M-V_Gibbs_energy_at_1_bar_kJ_per_mol": {"298 K": 195, "500 K": 223, "700 K": 252}, "D3(BJ)_dispersion's_part_of_PBE0's_value_kJ_per_mol": -1.2}, "saddle_in_ωB97M-V_with_PBE0's_charges_and_orders": {"imaginary_wavenumber_cm⁻¹": 156, "breaking": [{"bond": "O–H", "length_Å": 2.111, "order": 0.05}, {"bond": "Se–N", "length_Å": 2.302, "order": 0.36}], "forming": [{"bond": "N–H", "length_Å": 1.02, "order": 0.81}, {"bond": "Se–O", "length_Å": 2.065, "order": 0.47}], "moving_hydrogen's_intrinsic_charge_e": 0.33, "centre's_intrinsic_charge_e": 0.49, "atoms_Å": "Se 0.000 0.000 0.000; C 0.558 2.522 -1.345; N -0.375 1.726 -0.573; C -1.612 2.415 -0.272; H 0.128 2.805 -2.312; H 0.818 3.444 -0.817; H 1.466 1.949 -1.518; H -1.424 3.334 0.293; H -2.255 1.766 0.319; H -2.141 2.695 -1.190; C 0.173 -1.822 -2.614; N -0.507 -1.812 -1.326; C -1.921 -2.147 -1.391; H -0.261 -1.053 -3.254; H 1.225 -1.596 -2.463; H 0.078 -2.787 -3.118; H -2.335 -2.146 -0.386; H -2.089 -3.126 -1.850; H -2.442 -1.394 -1.982; O 0.731 -1.537 1.170; H -0.015 -2.364 -0.622; H 0.126 -1.721 1.894"}}, "rates": {"method": "Transition-state theory for this one path, with no tunnelling or recrossing, for a free precursor molecule in 100 Pa of the co-reactant. It's capped where the step or its reverse would outrun the collisions of hard spheres 5 Å across. Where the two bind by over about 90 kJ/mol, most of the precursor can be held as their complex, and reacts more slowly than this. It's the forward rate alone, in the high-pressure limit, so a small molecule at a reactor's pressure can be far slower, and a surface far faster. The rates aren't checked against measurements, and an error of 10 kJ/mol changes one 8-fold at 300 °C. The methods share their entropies, whose error can be tenfold too, and isn't in the spread.", "200 °C": {"log10_of_the_rate_per_s": {"ωB97M-V": -14.2, "PBE0-D3(BJ)": -11.9, "r²SCAN-D4": -9.2, "ωB97M(2)": -13.2, "CCSD(T)": -13.5}, "spread_across_methods_in_powers_of_ten": 5.0, "in_ωB97M-V": {"set_by": "the saddle", "ΔH_kJ_per_mol": 154, "log10_of_the_prefactor_of_exp(−ΔH/RT)_per_s": 2.8}}, "300 °C": {"log10_of_the_rate_per_s": {"ωB97M-V": -11.2, "PBE0-D3(BJ)": -9.3, "r²SCAN-D4": -7.1, "ωB97M(2)": -10.4, "CCSD(T)": -10.6}, "spread_across_methods_in_powers_of_ten": 4.1, "in_ωB97M-V": {"set_by": "the saddle", "ΔH_kJ_per_mol": 155, "log10_of_the_prefactor_of_exp(−ΔH/RT)_per_s": 2.9}}, "400 °C": {"log10_of_the_rate_per_s": {"ωB97M-V": -9.1, "PBE0-D3(BJ)": -7.4, "r²SCAN-D4": -5.6, "ωB97M(2)": -8.4, "CCSD(T)": -8.6}, "spread_across_methods_in_powers_of_ten": 3.5, "in_ωB97M-V": {"set_by": "the saddle", "ΔH_kJ_per_mol": 155, "log10_of_the_prefactor_of_exp(−ΔH/RT)_per_s": 3.0}}}, "species": [{"species": "Se(NMe2)2", "name": "bis(dimethylamido)selenium", "formula": "C4H12N2Se", "spin": "singlet", "starts_relaxed": {"by the learned potential": 32, "by DFT, until clearly higher": 1}, "in_PBE0-D3(BJ)": {"bonds_to_the_centre": [{"ligand": "NMe2", "count": 2, "distances_Å": {"Se–N": 1.828}, "bond_order": 0.93, "relaxed_force_constant_N_per_m": 272, "ligand's_intrinsic_charge_e": -0.22}], "angles_degrees": {"N–Se–N": [110]}, "centre's_charge_e": {"intrinsic": 0.43, "Bader": 0.74}, "dipole_moment_D": 1.86, "highest_filled_level_eV": -6.14, "orbital_gap_eV": 5.87, "zero_point_energy_kJ_per_mol": 432.1, "entropy_at_298_K_J_per_mol_K": 402, "strongest_harmonic_infrared_bands_[cm⁻¹,km/mol]": [[975, 83], [1243, 62], [2980, 82], [2986, 182], [3046, 201]], "atoms_Å": "Se 0.000 0.000 0.000; C 0.972 2.182 -1.487; N -0.054 1.736 -0.572; C -1.347 2.326 -0.830; H 0.740 1.948 -2.537; H 1.084 3.268 -1.407; H 1.923 1.717 -1.232; H -1.276 3.415 -0.739; H -2.071 1.966 -0.100; H -1.727 2.102 -1.838; C 0.485 -1.302 -2.447; N -0.455 -1.129 -1.364; C -1.834 -1.159 -1.793; H 0.396 -0.525 -3.220; H 1.503 -1.290 -2.059; H 0.310 -2.270 -2.930; H -2.492 -1.043 -0.932; H -2.048 -2.123 -2.265; H -2.073 -0.371 -2.523"}}, {"species": "H2O", "name": "water", "formula": "H2O", "smiles": "O", "spin": "singlet"}, {"species": "Se(NMe2)(OH)", "name": "(dimethylamido)(hydroxo)selenium", "formula": "C2H7NOSe", "spin": "singlet", "starts_relaxed": {"by the learned potential": 32, "by DFT, until clearly higher": 1}, "in_PBE0-D3(BJ)": {"bonds_to_the_centre": [{"ligand": "NMe2", "count": 1, "distances_Å": {"Se–N": 1.791}, "bond_order": 1.03, "relaxed_force_constant_N_per_m": 331, "ligand's_intrinsic_charge_e": -0.16}, {"ligand": "OH", "count": 1, "distances_Å": {"Se–O": 1.824}, "bond_order": 0.8, "relaxed_force_constant_N_per_m": 297, "ligand's_intrinsic_charge_e": -0.38}], "angles_degrees": {"N–Se–O": [105]}, "centre's_charge_e": {"intrinsic": 0.54, "Bader": 0.84}, "dipole_moment_D": 2.04, "highest_filled_level_eV": -6.38, "orbital_gap_eV": 5.68, "zero_point_energy_kJ_per_mol": 253.7, "entropy_at_298_K_J_per_mol_K": 355, "strongest_harmonic_infrared_bands_[cm⁻¹,km/mol]": [[432, 74], [591, 80], [995, 63], [3009, 66], [3866, 68]], "atoms_Å": "Se 0.000 0.000 0.000; C -2.146 1.215 -1.295; N -1.009 1.418 -0.422; C -0.338 2.685 -0.635; H -1.861 1.197 -2.356; H -2.639 0.277 -1.047; H -2.859 2.033 -1.154; H 0.469 2.799 0.087; H -1.055 3.499 -0.493; H 0.081 2.769 -1.645; O 0.934 -0.387 -1.518; H 0.412 -1.019 -2.018"}}, {"species": "HNMe2", "name": "dimethylamine", "formula": "C2H7N", "smiles": "CNC", "spin": "singlet"}], "run_times": ["search over shapes, conformers and spins, with the learned potential OrbMol-v2, 4 runs (3 to 19 atoms): 13 to 105 s each on 4 vCPUs (AMD EPYC).", "PBE0-D3(BJ) relaxations and vibrations, in the DFT code (19 atoms): 194 s on 8 vCPUs (AMD EPYC).", "single points in four functionals, with PBE0's charges and bond orders, in the DFT code, 3 runs (19 to 22 atoms): 99 to 299 s each on 8 vCPUs (AMD EPYC, Intel Xeon).", "PBE0-D3(BJ) relaxations and vibrations, in the DFT code, 3 runs (3 to 12 atoms): 7 to 154 s each on 4 vCPUs (AMD EPYC).", "single points in four functionals, with PBE0's charges and bond orders, in the DFT code, 4 runs (3 to 12 atoms): 9 to 113 s each on 4 vCPUs (AMD EPYC).", "CCSD(T) in a triple-zeta basis, and MP2 in a quadruple-zeta one, in the DFT code, 3 runs (12 to 19 atoms): 49 to 394 s each on 16 vCPUs (AMD EPYC).", "CCSD(T) in a triple-zeta basis, and MP2 in a quadruple-zeta one, in the DFT code, 2 runs (3 atoms): 3 to 4 s each on 4 vCPUs (AMD EPYC).", "CCSD(T) in a triple-zeta basis, and MP2 in a quadruple-zeta one, in the DFT code (10 atoms): 11 s on 8 vCPUs (AMD EPYC).", "search for the saddle point, with the learned potential OrbMol-v2 (22 atoms): 455 s on 4 vCPUs (AMD EPYC).", "PBE0-D3(BJ) saddle search and vibrations, in the DFT code (22 atoms): 809 s on 8 vCPUs (AMD EPYC).", "ωB97M-V saddle search, relaxations and vibrations, in the DFT code (22 atoms): 862 s on 16 vCPUs (AMD EPYC).", "CCSD(T) in a triple-zeta basis, and MP2 in a quadruple-zeta one, in the DFT code (22 atoms): 686 s on 32 vCPUs (Intel Xeon)."]}